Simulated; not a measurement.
{"step": "CH2C* → CH2* + C*", "face": "NiSi₂(111)", "about": "Part of a network of reactions for the thermal atomic layer deposition of NiSi2 on itself. The slab was cut from the crystal at rev-vdW-DF2's lattice (a = 5.437 Å), and is 10.9 Å thick, with its lowest 50% of atoms held and Si outermost. In rev-vdW-DF2 it had the lowest surface energy of 18 endings of 9 low-index faces that aren't polar, each in its smallest cell, at chemical potentials midway between those of the film's equilibria with its two neighbouring solids. In rev-vdW-DF2's tests of this slab with Cl, CO and an adatom, a finer k-mesh than the energies' moved an energy of adsorption by up to 0.02 eV (2.5%), a wider cell (where the site was the same) by 0.009 eV (1.1%), and more held layers by 0.01 eV (1.2%), where the percentages are of those energies' mean size.", "method": "Plane-wave PAW DFT in our DFT code. rev-vdW-DF2 made the structures and vibrations, from starts that learned potentials proposed, and r²SCAN+rVV10, optB88-vdW and RPBE are single points on those structures. optB88-vdW is close kin to rev-vdW-DF2, so their agreement shows little, and RPBE has no dispersion, so it binds large fragments too weakly. A star marks what is adsorbed. Each fragment is alone in its cell on a clean face, where a film that grows is crowded and rough. Energies are electronic, with no zero-point energy unless they say so. The slab is Ni36Si72, with its lowest 54 atoms held, in a cell of 1.15 nm² by 27.5 Å, with a dipole correction. Its k-mesh is 2×2 shifted for structures and 3×3 shifted for energies, which are extrapolated from a Gaussian smearing of 0.2 eV. Each energy had a search for lower electronic states. rev-vdW-DF2's also tested for a magnet, and the other methods have spin only where it found one. Wavenumbers are with the slab held still, so by the reduced mass the stretch of a bond to one of its atoms is too low, by up to about half where that atom is much the lighter. Reactants and products are each at their lowest found, and apart, from runs that aren't among those timed here. Atoms count as bonded within 1.22 times the sum of their covalent radii plus 0.1 Å, and hollows of different stacking aren't told apart.", "search": "The learned potential PET-MAD began 18 scans and 40 guesses with the bonds half made, and refined the lowest, which it also tried at 24 other places. Another learned potential climbed from 32 copies of the lowest tops. DFT tried 3 of the lowest paths, and a lower one may exist. Moves between sites and conformers are taken to be faster than the step. One calculator jumped between all these structures, which is the likely cause of any warning on its trajectory's energy.", "known_errors": ["Against 15 barriers of small molecules on Ru, Rh, Ir and NiAl, derived from measurements (three are those of functionals that match molecular beams, one of them RPBE), the mean absolute error was 0.41 eV (46% of the mean size) in rev-vdW-DF2, 0.50 (55%) in r²SCAN+rVV10, 0.35 (39%) in optB88-vdW and 0.16 (18%) in RPBE. On average rev-vdW-DF2 put the 7 from the gas 0.56 eV (77%) too low, the 5 splittings on the surface 0.29 eV (31%) too low and the 3 recombinations 0.28 eV (22%) too high. In rev-vdW-DF2, 29 differences between them of over 0.2 eV (0.87 on average) were 58% off, and 86% had the right sign. So rev-vdW-DF2 missed our pass mark (0.2 eV and 25%, with differences under 50% off and 85% right in sign). RPBE met it. Trends between faces are barely tested. No measured case had a halogen, a precursor or a large ligand, or was on Mo or a silicide.", "A random 162 steps were searched again on PET-MAD alone, about three times as hard and from another seed. In rev-vdW-DF2 its top was over 0.1 eV lower (about 14% of a typical barrier) in 24, and that much higher in 11. Only 10 of the lower ones were converged saddles that lead to the products, and those were at most 0.5 eV lower.", "As a test of the program alone, VASP made r²SCAN+rVV10 single points on the same structures for 1099 steps of smaller fragments without spin. Its barriers differed from our DFT code's by a mean 0.004 eV (0.6% of their mean size), and by at most 0.03."], "outcome": "The top is a saddle that was converged on DFT's forces, with a negative curvature along its mode. DFT relaxations from its two sides gave the structures before and after it. Those could stop at 0.05 eV/Å, so either may be a shelf and no true minimum.", "top_above_the_reactants_eV": {"rev-vdW-DF2": 2.5, "r²SCAN+rVV10": 2.66, "optB88-vdW": 2.49, "RPBE": 2.72, "range": "0.23 eV, 9% of their mean size (0.17 eV without RPBE)"}, "reaction_energy_eV": {"rev-vdW-DF2": 1.46, "r²SCAN+rVV10": 1.7, "optB88-vdW": 1.37, "RPBE": 1.42, "range": "0.33 eV, 22% of their mean size (0.33 eV without RPBE)", "signs": "agree"}, "rates": {"about": "By transition-state theory, at kT/h over the highest in free energy of the top and the two sides, with no tunnelling, diffusion or count of equivalent paths. Where two fragments meet, a constant is per site, and is to be multiplied by both coverages. The adsorbate's atoms vibrate harmonically on a rigid slab, with imaginary modes and those under 50 cm⁻¹ raised to that, which understates the entropy of what is loosely bound.", "°C": [200, 300, 400], "forward": {"rev-vdW-DF2_zero_point_change_to_the_top_eV": -0.08, "rev-vdW-DF2_prefactor_over_the_top_at_300_°C_per_s": "1.2e+13", "log10_rate_constant_per_s": {"rev-vdW-DF2": [-12.7, -8.2, -5.0], "r²SCAN+rVV10": [-14.5, -9.6, -6.2], "optB88-vdW": [-12.7, -8.1, -4.9], "RPBE": [-15.1, -10.1, -6.6], "range": [2.4, 2.0, 1.7], "range_without_RPBE": [1.8, 1.5, 1.3]}}, "backward": {"rev-vdW-DF2_zero_point_change_to_the_top_eV": -0.02, "rev-vdW-DF2_prefactor_over_the_top_at_300_°C_per_s": "6.4e+12", "log10_rate_constant_per_s": {"rev-vdW-DF2": [2.0, 3.9, 5.2], "r²SCAN+rVV10": [2.8, 4.6, 5.9], "optB88-vdW": [1.1, 3.1, 4.6], "RPBE": [-0.8, 1.6, 3.3], "range": [3.6, 3.0, 2.6], "range_without_RPBE": [1.7, 1.5, 1.3]}}}, "in_rev-vdW-DF2": {"apart": {"CH2C*": "C to 1 Ni and 2 Si; C to 1 Si", "CH2*": "C to 1 Ni and 1 Si", "C*": "C to 1 Ni and 3 Si"}, "along_the_path": {"before": {"eV_against_the_top_on_the_structures_mesh": -1.41, "parting_C1–C2_Å": 1.54, "bonded": "C to 2 Ni and 2 Si; C to 1 Si"}, "top": {"eV_against_the_top_on_the_structures_mesh": 0.0, "parting_C1–C2_Å": 2.22, "bonded": "C to 2 Ni and 2 Si; C to 1 Ni and 1 Si"}, "after": {"eV_against_the_top_on_the_structures_mesh": -0.43, "parting_C1–C2_Å": 2.95, "bonded": "C to 2 Ni and 2 Si; C to 1 Ni and 1 Si"}}, "at_the_top": {"bonds_to_the_slab_Å": {"C1–Si(s)": [1.82, 2.01], "C1–Ni(s)": [1.89, 2.1], "C2–Si(s)": [1.86], "C2–Ni(s)": [2.19]}, "own_bonds_Å": {"C2–H3": 1.1, "C2–H4": 1.09}, "bader_charge_e": -2.19, "bader_charges_e": {"C1": -1.47, "C2": -0.85, "H3": 0.07, "H4": 0.06}, "work_function_eV": {"clean": 4.74, "with_it": 4.64}, "d_band_centre_of_the_bonded_atoms_when_clean_eV": -2.67, "largest_move_of_a_slab_atom_Å": 1.18, "wavenumbers_cm-1": "337i 244 263 380 552 625 756 787 832 1309 2978 3070", "structure_Å": "C1 0.00 0.00 -0.12; C2 -0.46 -1.73 1.19; H3 -1.13 -0.96 1.61; H4 0.31 -2.04 1.90; Si(s) -1.36 -0.61 -1.47; Ni(s) 0.61 -1.69 -0.72; Ni(s) -1.29 1.58 -0.65; Si(s) 0.73 1.41 0.78; Si(s) -1.40 -2.84 0.03"}}, "notes_on_the_results": {"doubts": ["The top moves an atom of the slab by 1.18 Å, so it doesn't simply lie on the face as that was cut."]}, "run_times": ["a search for a fragment's poses with the learned potential PET-MAD (112 atoms): 319 s on 16 vCPUs (AMD EPYC).", "a search for a step's saddles with the learned potential PET-MAD (112 atoms): 2,550 s on 16 vCPUs (AMD EPYC).", "rev-vdW-DF2 search for a saddle and its ends in our DFT code, with the learned potential PET-MAD choosing the steps (112 atoms): 1,951 s on 16 vCPUs (AMD EPYC).", "rev-vdW-DF2 relaxation of a slab in our DFT code (108 atoms): 33 s on 16 vCPUs (AMD EPYC).", "rev-vdW-DF2 single point on a slab in our DFT code, with a search for lower electronic states, 3 runs (108 to 112 atoms): 26 to 305 s each on 16 vCPUs (AMD EPYC).", "r²SCAN+rVV10 single point on a slab in our DFT code, with a search for lower electronic states, 2 runs (108 to 112 atoms): 128 to 156 s each on 16 vCPUs (AMD EPYC).", "optB88-vdW single point on a slab in our DFT code, with a search for lower electronic states, 2 runs (108 to 112 atoms): 47 to 94 s each on 16 vCPUs (AMD EPYC).", "RPBE single point on a slab in our DFT code, with a search for lower electronic states, 2 runs (108 to 112 atoms): 45 to 66 s each on 16 vCPUs (AMD EPYC).", "searches for saddles and their ends with a learned potential, and not DFT (112 atoms): 27 s on one shared H100.", "rev-vdW-DF2 force constants of an adsorbate by finite differences in our DFT code (112 atoms): 525 s on 16 vCPUs (AMD EPYC)."]}